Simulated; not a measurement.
{"formula": "BaIr3Zn2", "space_group": "P6/mmm", "property": "plasma frequency and Fermi velocity", "method": {"name": "r²SCAN", "program": "The DFT code and BoltzTraP2 26.3.1", "known_error": "In our tests on 28 metals, its plasma frequencies missed the measured ones by 13% in the median and were mostly too high, most of all in the magnets Fe and FeSn, at 1.7 and 2.6 times the measured."}, "notes": ["BoltzTraP2 interpolated the bands from 396 irreducible k-points. The sums over the Fermi surface are at 300 K, without spin–orbit coupling. The plasma frequency is Drude's, unscreened. All electrons are taken to have one mean free path λ, which isn't calculated. Correlations that make electrons heavier are left out.", "These are the figures of the magnetic order that is given, and can change much with that order."], "caution": "The crystal's structure or ground state is in some doubt; see the notes after the results.", "structure": {"cell": {"a": 5.549, "c": 4.071}, "sites": [["Ba", "1a", 0, 0, 0], ["Ir", "3g", 0.5, 0, 0.5], ["Zn", "2c", "1/3", "2/3", 0]], "relaxed_in": "r²SCAN", "starting_structure": "a calculated one from the Alexandria database"}, "values": {"plasma_frequency_eV": 3.61, "rms_fermi_velocity_1e5_m_per_s": 3.12, "resistivity_times_mean_free_path_1e-16_ohm_m2": 14.5, "lowest_plasma_frequency_eV": 3.52, "highest_plasma_frequency_eV": 3.79, "resistivity_times_mean_free_path_along_best_axis_1e-16_ohm_m2": 14.2, "resistivity_times_mean_free_path_along_worst_axis_1e-16_ohm_m2": 15.0, "spin_polarisation_of_current_percent": 21}, "ground_state": {"method": "r²SCAN", "program": "dft", "energy_above_hull_meV_per_atom": 86, "magnetic_order": "ferromagnetic"}, "notes_on_the_results": {"notes": ["The plasma frequency is 3.52 eV in the ab plane and 3.79 along c, with a root mean square of 3.61.", "The resistivity times λ is 14.2 × 10⁻¹⁶ Ω m² in the ab plane and 15.0 along c, with a harmonic mean of 14.5.", "The mean plasma frequency is 2.81 eV for the majority spin and 2.27 eV for the minority spin, which add in squares. In these sums the two spins have 0.18 and 0.75 states per eV and atom, with root-mean-square velocities of 5.45 and 2.18 × 10⁵ m/s. With one relaxation time, the current's spin polarisation is 21%, in favour of the majority spin.", "The remaining notes are on the crystal's structure and ground state.", "DFT often gives a metal weak moments that the real one lacks, so this one's may not be real.", "The moments vanish in a run with spin–orbit coupling, so the magnetic order that is given may exist only without it."]}, "run_times": {"this_property": ["r²SCAN single point with band energies (6 atoms, 972 k-points, bands at 84 k-points, spin-polarised): 35 s on 4 vCPUs (AMD EPYC).", "r²SCAN single point with band energies, 4 runs (6 atoms, 972 k-points, spin-polarised): from 10 s (bands at 171 k-points) to 19 s (bands at 320 k-points) on 16 vCPUs (AMD EPYC), summing to 61 s.", "BoltzTraP2, band interpolation and Boltzmann transport, 3 runs (6 atoms, 16 bands): from 11 s (171 irreducible k-points) to 16 s (396 irreducible k-points) on 4 vCPUs (AMD EPYC), summing to 41 s.", "Together these used 21 vCPU-minutes."]}}